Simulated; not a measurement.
{"material": "amorphous SiO₂/largely crystalline HfO₂ with an oxide layer of 75% Ga and 25% Pr", "family": "dipole layers between amorphous silica and largely crystalline hafnia", "design": {"dopant": "Ga", "codopant": "Pr", "share": 25}, "added_cations_1e14_per_cm2": {"Ga": 5.44, "Pr": 1.81}, "method": "Learned potentials made this structure. NEP89 quenched the two films, and PET-MAD relaxed them, and then, with every mass set to 25 u, melted the middle of the stack at 5000 K, held it at 3200 K for 4.5 ps, cooled it to 1400 K in 9 ps and then to 100 K, and relaxed it. r²SCAN in our DFT code at 500 eV (PAW, Γ point, dipole correction) then relaxed it for up to 12 steps, towards 0.12 eV/Å. Atoms tagged 0 stayed where the potentials put them, and those tagged 2 moved as one body. The undoped stacks' and crystalline oxides' values were calculated beforehand in our DFT code, with the same PAW files. A threshold shift is the vacuum step of a blank, which is the same stack with a layer of HfO₂, less this stack's. The learned potential is poor for open 4f shells, so it melted La in place of Pr, and only the DFT relaxation tells the two apart. There Pr is trivalent, with its 4f electrons held in the core, so their levels are left out of the gap.", "check_against_measurements": "This method missed its check: for six elements, differences between mean shifts were 0.32 V off, where 0.25 was allowed and predicting no change gives 0.44. That supports a large change's direction, and not its size. The other quantities are unchecked. No measured shift was compared for Ga. No measured shift was compared for Pr.", "limits": "There is no silicon channel, gate metal or fixed charge, and the layer was put at the interface by hand. The potentials have no explicit long-range electrostatics. PET-MAD's energies favour large dipoles more than r²SCAN's do, so it probably exaggerates differences between layers. The slab's free faces can set its gap. The melt's height is fixed by an assumed volume for each oxide, which the added thickness mostly repeats.", "note": "This is one small glass. Its step scatters from glass to glass by 0.6 to 1.2 V, depending on the layer, so only the mean of many is a prediction. A state's shares are as our DFT code divides it among the atoms, and another division would give other shares.", "caution": "Some of these results are doubtful; see the notes after them.", "zero_of_the_shifts": "The blank only adds HfO₂ to HfO₂, which should shift nothing, yet its vacuum step lies 0.26 ± 0.05 V from that of the stack with no layer, for an unknown cause. So the zero of these shifts is unsure by about that much, and those from the blank were mostly more negative than the measured ones. This layer's mean shift is negative from the blank and positive from the stack with no layer, so the calculation doesn't show which way it moves a threshold.", "threshold_shift_of_all_cells_V": {"mean": -0.034, "standard_error": 0.068, "cells": 127, "mean_from_the_stack_with_no_layer": 0.227}, "r2SCAN": {"vacuum_step_hafnia_less_silica_eV": -1.88, "slab_gap_eV": 4.124, "highest_filled_state_shares": {"Si": 0.02, "O": 0.95, "Hf": 0.01, "Ga": 0.01, "Pr": 0.01}, "lowest_empty_state_shares": {"Si": 0.0, "O": 0.42, "Hf": 0.55, "Ga": 0.02, "Pr": 0.0}, "threshold_shift_V": 0.264, "largest_force_left_eV_per_angstrom": 0.106, "dopants": {"Ga": {"effective_coordination_number": 4.02, "oxygen_bond_angstrom": 1.861, "share_of_its_oxygens_on_Si": 0.75, "share_of_its_oxygens_on_Hf": 0.2}, "Pr": {"effective_coordination_number": 5.74, "oxygen_bond_angstrom": 2.422, "share_of_its_oxygens_on_Si": 0.85, "share_of_its_oxygens_on_Hf": 0.15}}, "Si_O_Si_bridges": 38, "oxygens_on_one_Si": 20, "O_O_bonds": 0}, "structure_from_the_learned_potentials": {"cell_angstrom": [10.5, 10.5, 29.0], "elements": "Si O Si O O O O O O Si O O O O Si Si O Si O Si O O O O Si O Si Si O O Si O O Si Si Si O O O Si O Si O O O Si Si Si Si O O O O O O O O O O O Si Si O O Si O O Si O O O O Hf O O O O O O O O O O O Hf Hf Hf O Hf O O O O O Hf Hf O O Hf O Hf O O O Hf O O O O Hf Hf O O Hf O O O O Hf Hf O O Hf Hf O O Hf O O Hf O O O Hf Hf O O O Hf O Hf O Hf O Ga Ga O O O O O O Ga O Pr Ga O Ga O O Ga O Pr O", "tags": "11101010110010101110000110000110000010011010110111100110111000100001110011112122211211121222111221212222121122212221211121121112211112211221222211111111111111111111", "positions_angstrom": [[4.99, 3.252, 15.086], [0.073, 0.674, 10.349], [2.229, 4.568, 14.511], [9.895, 1.526, 6.298], [5.261, 8.53, 10.224], [2.95, 8.216, 5.576], [3.395, 3.528, 14.887], [3.954, 6.67, 9.001], [8.252, 1.012, 12.322], [8.058, 10.031, 11.704], [7.539, 0.433, 5.53], [5.524, 9.154, 5.501], [1.653, 4.13, 13.015], [8.316, 4.594, 7.942], [0.276, 8.953, 15.095], [4.426, 3.384, 8.824], [5.217, 0.212, 11.926], [7.007, 5.244, 8.774], [1.605, 2.732, 10.617], [0.412, 2.685, 6.841], [1.203, 8.597, 7.487], [1.874, 0.763, 8.466], [1.94, 2.366, 6.425], [7.498, 5.193, 10.335], [8.512, 5.121, 11.592], [10.326, 4.081, 6.276], [7.068, 9.426, 5.971], [8.041, 10.284, 8.571], [0.317, 2.795, 8.47], [6.42, 6.795, 8.477], [1.526, 2.72, 12.252], [9.375, 7.399, 7.522], [2.1, 6.208, 7.07], [9.219, 7.242, 5.904], [4.06, 9.236, 6.231], [2.875, 1.327, 7.276], [2.667, 1.616, 12.622], [3.12, 4.274, 8.496], [8.546, 5.795, 5.579], [9.031, 2.264, 13.012], [7.013, 9.153, 12.613], [1.636, 7.568, 6.298], [7.955, 6.064, 12.842], [5.764, 4.244, 8.471], [0.131, 2.02, 12.752], [4.446, 9.351, 11.375], [8.265, 1.59, 6.407], [5.082, 7.782, 8.79], [0.607, 6.746, 10.647], [4.506, 2.837, 10.354], [7.701, 10.101, 10.126], [0.289, 7.352, 5.371], [3.415, 0.221, 6.232], [9.928, 5.788, 11.204], [6.892, 7.485, 14.678], [9.588, 9.929, 8.235], [6.216, 9.124, 19.154], [5.357, 1.753, 14.711], [9.332, 9.024, 12.088], [7.849, 1.303, 7.985], [10.303, 8.498, 8.285], [2.657, 5.803, 8.545], [1.485, 5.88, 9.634], [7.112, 9.356, 7.603], [8.732, 4.411, 6.398], [4.313, 8.902, 7.782], [8.168, 8.371, 5.37], [0.93, 1.697, 9.487], [1.488, 7.434, 11.802], [0.016, 8.025, 9.815], [4.19, 2.051, 7.921], [7.878, 3.098, 5.905], [4.451, 9.977, 18.167], [5.776, 4.322, 14.123], [0.78, 5.952, 20.036], [6.014, 5.679, 18.057], [0.814, 4.313, 23.629], [0.77, 3.227, 19.456], [4.315, 4.313, 23.629], [0.814, 9.562, 23.63], [9.566, 1.904, 21.62], [4.31, 0.739, 19.983], [3.129, 10.138, 10.771], [7.815, 9.561, 23.629], [7.736, 9.948, 18.138], [4.228, 4.526, 18.058], [5.957, 7.157, 19.428], [4.316, 9.562, 23.629], [2.546, 6.958, 19.528], [6.066, 9.879, 21.81], [6.063, 1.906, 21.62], [9.566, 9.878, 21.809], [9.85, 6.009, 17.923], [2.55, 5.761, 17.911], [0.874, 4.449, 17.661], [2.564, 8.411, 23.2], [4.312, 7.121, 23.567], [1.1, 4.496, 15.684], [9.566, 3.162, 23.202], [7.603, 3.362, 19.262], [4.316, 5.746, 22.099], [7.817, 4.312, 23.63], [7.818, 7.12, 23.57], [4.316, 1.872, 23.576], [9.731, 7.27, 19.491], [2.565, 4.631, 21.811], [6.071, 0.845, 17.937], [9.491, 3.52, 17.677], [9.566, 4.626, 21.807], [6.066, 3.161, 23.203], [9.566, 8.411, 23.201], [4.428, 3.211, 19.522], [0.815, 7.12, 23.574], [4.317, 0.5, 22.104], [2.559, 7.157, 21.616], [1.147, 8.366, 19.349], [0.816, 1.871, 23.575], [9.374, 9.219, 19.119], [8.04, 4.977, 17.972], [0.665, 9.986, 18.315], [2.567, 1.909, 21.622], [4.554, 9.448, 16.345], [9.501, 2.221, 19.325], [2.565, 3.163, 23.204], [0.71, 0.798, 19.931], [7.775, 10.102, 16.076], [2.529, 2.008, 19.427], [6.066, 4.629, 21.812], [6.066, 7.155, 21.618], [6.085, 2.006, 19.543], [4.03, 8.145, 18.906], [7.986, 5.496, 15.982], [9.578, 0.869, 17.631], [7.816, 0.496, 22.102], [0.815, 5.748, 22.1], [7.875, 0.825, 19.894], [7.812, 7.801, 17.762], [7.815, 1.87, 23.572], [0.817, 0.499, 22.103], [9.498, 7.892, 14.78], [7.818, 5.746, 22.1], [9.568, 7.154, 21.618], [6.065, 8.412, 23.2], [2.566, 9.883, 21.812], [8.166, 7.415, 16.054], [3.957, 1.412, 11.292], [2.86, 6.042, 14.329], [5.285, 3.614, 16.659], [10.316, 10.452, 14.679], [2.59, 3.219, 17.779], [2.528, 0.373, 18.122], [1.54, 8.682, 14.145], [9.073, 0.874, 15.691], [4.046, 8.466, 12.701], [5.637, 10.077, 14.512], [2.616, 7.438, 13.279], [8.635, 3.644, 12.237], [6.927, 5.588, 14.447], [7.894, 6.185, 19.868], [4.327, 5.891, 19.99], [8.245, 7.902, 13.264], [0.536, 8.873, 16.664], [1.026, 10.03, 12.026], [8.717, 2.286, 14.598]]}, "structure_after_r2SCAN": {"cell_angstrom": [10.5, 10.5, 29.0], "elements": "Si O Si O O O O O O Si O O O O Si Si O Si O Si O O O O Si O Si Si O O Si O O Si Si Si O O O Si O Si O O O Si Si Si Si O O O O O O O O O O O Si Si O O Si O O Si O O O O Hf O O O O O O O O O O O Hf Hf Hf O Hf O O O O O Hf Hf O O Hf O Hf O O O Hf O O O O Hf Hf O O Hf O O O O Hf Hf O O Hf Hf O O Hf O O Hf O O O Hf Hf O O O Hf O Hf O Hf O Ga Ga O O O O O O Ga O Pr Ga O Ga O O Ga O Pr O", "tags": "11101010110010101110000110000110000010011010110111100110111000100001110011112122211211121222111221212222121122212221211121121112211112211221222211111111111111111111", "positions_angstrom": [[5.071, 3.329, 14.928], [0.068, 0.698, 10.347], [2.316, 4.611, 14.394], [9.895, 1.526, 6.298], [5.298, 8.539, 10.188], [2.95, 8.216, 5.576], [3.46, 3.548, 14.781], [3.954, 6.67, 9.001], [8.286, 1.077, 12.276], [8.14, 10.092, 11.664], [7.539, 0.433, 5.53], [5.524, 9.154, 5.501], [1.742, 4.181, 12.901], [8.316, 4.594, 7.942], [0.356, 8.994, 14.99], [4.426, 3.384, 8.824], [5.257, 0.241, 11.88], [7.002, 5.253, 8.748], [1.662, 2.725, 10.569], [0.412, 2.685, 6.841], [1.203, 8.597, 7.487], [1.874, 0.763, 8.466], [1.94, 2.366, 6.425], [7.515, 5.257, 10.299], [8.533, 5.184, 11.541], [10.326, 4.081, 6.276], [7.068, 9.426, 5.971], [8.041, 10.284, 8.571], [0.317, 2.795, 8.47], [6.413, 6.793, 8.423], [1.574, 2.749, 12.194], [9.375, 7.399, 7.522], [2.1, 6.208, 7.07], [9.219, 7.242, 5.904], [4.06, 9.236, 6.231], [2.875, 1.327, 7.276], [2.678, 1.616, 12.589], [3.12, 4.274, 8.496], [8.546, 5.795, 5.579], [9.07, 2.341, 12.935], [7.086, 9.206, 12.548], [1.636, 7.568, 6.298], [7.969, 6.144, 12.765], [5.764, 4.244, 8.471], [0.166, 2.092, 12.691], [4.497, 9.377, 11.329], [8.265, 1.59, 6.407], [5.086, 7.775, 8.766], [0.642, 6.785, 10.639], [4.533, 2.859, 10.356], [7.703, 10.121, 10.117], [0.289, 7.352, 5.371], [3.415, 0.221, 6.232], [9.97, 5.835, 11.216], [6.964, 7.59, 14.613], [9.588, 9.929, 8.235], [6.295, 9.258, 18.973], [5.486, 1.853, 14.543], [9.412, 9.1, 12.051], [7.849, 1.303, 7.985], [10.303, 8.498, 8.285], [2.657, 5.803, 8.545], [1.495, 5.887, 9.637], [7.112, 9.356, 7.603], [8.732, 4.411, 6.398], [4.313, 8.902, 7.782], [8.168, 8.371, 5.37], [0.935, 1.695, 9.474], [1.55, 7.504, 11.756], [0.01, 8.035, 9.81], [4.19, 2.051, 7.921], [7.878, 3.098, 5.905], [4.53, 10.1, 17.95], [5.785, 4.444, 13.961], [0.871, 6.07, 19.8], [6.1, 5.817, 17.858], [0.907, 4.465, 23.415], [0.867, 3.345, 19.27], [4.408, 4.466, 23.415], [0.908, 9.715, 23.416], [9.66, 2.056, 21.406], [4.402, 0.875, 19.777], [3.165, 10.148, 10.744], [7.908, 9.714, 23.415], [7.818, 10.065, 17.962], [4.318, 4.666, 17.855], [6.046, 7.294, 19.22], [4.41, 9.714, 23.416], [2.64, 7.098, 19.312], [6.159, 10.031, 21.596], [6.157, 2.058, 21.406], [9.66, 10.031, 21.595], [9.914, 6.151, 17.703], [2.646, 5.91, 17.695], [0.958, 4.598, 17.517], [2.658, 8.564, 22.986], [4.405, 7.274, 23.353], [1.168, 4.578, 15.541], [9.659, 3.314, 22.988], [7.684, 3.474, 19.082], [4.409, 5.899, 21.885], [7.911, 4.465, 23.416], [7.911, 7.272, 23.356], [4.41, 2.024, 23.363], [9.811, 7.408, 19.275], [2.658, 4.783, 21.597], [6.158, 0.956, 17.728], [9.586, 3.649, 17.521], [9.659, 4.778, 21.593], [6.159, 3.314, 22.989], [9.659, 8.563, 22.987], [4.529, 3.35, 19.318], [0.909, 7.272, 23.36], [4.41, 0.652, 21.89], [2.653, 7.31, 21.402], [1.233, 8.502, 19.181], [0.909, 2.023, 23.362], [9.46, 9.36, 18.952], [8.113, 5.081, 17.804], [0.757, 10.114, 18.149], [2.66, 2.062, 21.408], [4.624, 9.516, 16.16], [9.592, 2.349, 19.137], [2.659, 3.316, 22.99], [0.806, 0.932, 19.741], [7.866, 10.18, 15.901], [2.632, 2.14, 19.215], [6.16, 4.782, 21.598], [6.16, 7.307, 21.404], [6.164, 2.128, 19.328], [4.127, 8.266, 18.69], [8.04, 5.563, 15.83], [9.68, 0.985, 17.448], [7.91, 0.649, 21.888], [0.908, 5.901, 21.886], [7.959, 0.951, 19.691], [7.902, 7.91, 17.637], [7.909, 2.022, 23.358], [0.91, 0.651, 21.889], [9.591, 7.931, 14.671], [7.911, 5.898, 21.886], [9.662, 7.307, 21.404], [6.159, 8.564, 22.986], [2.66, 10.035, 21.599], [8.275, 7.465, 15.945], [3.977, 1.427, 11.263], [2.984, 6.069, 14.234], [5.396, 3.721, 16.493], [10.418, 10.494, 14.546], [2.68, 3.366, 17.603], [2.614, 0.503, 17.924], [1.637, 8.713, 14.075], [9.182, 0.944, 15.543], [4.139, 8.502, 12.667], [5.773, 10.166, 14.359], [2.707, 7.471, 13.207], [8.649, 3.705, 12.166], [6.924, 5.704, 14.343], [7.986, 6.294, 19.681], [4.413, 6.022, 19.78], [8.316, 7.961, 13.183], [0.59, 8.922, 16.559], [1.104, 10.081, 12.016], [8.778, 2.375, 14.52]]}, "notes_on_the_results": {"known_limit": "Where our DFT code holds a lanthanide's 4f shell in the core, it uses pslibrary's PAW files with an added f projector. That projector was set by agreement with VASP, so a repeat in VASP isn't wholly independent. "}, "run_times": ["melt and quench of 2 cells with the learned potential PET-MAD, 64 runs (164 atoms): 2,189 to 5,315 s each on 4 vCPUs (AMD EPYC, Intel Xeon).", "r²SCAN relaxation in our DFT code, 127 runs (164 atoms): 112 to 1,288 s each on 16 vCPUs (AMD EPYC, Intel Xeon).", "HSE06 single point in our DFT code, 4 runs (164 atoms): 423 to 804 s each on 16 vCPUs (AMD EPYC, Intel Xeon).", "r²SCAN relaxation in our DFT code (164 atoms): 599 s on 16 vCPUs (AMD EPYC)."]}